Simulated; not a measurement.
{"formula": "CaCe2S2F4", "space_group": "I4/mmm", "property": "effective masses", "method": {"name": "r²SCAN without spin–orbit coupling or phonons, as the bare bands' conductivity masses, averaged over each edge's carriers at 300 K", "program": "The DFT code and BoltzTraP2 26.3.1", "known_error": "We have no test on magnets or on bands as narrow as its holes', whose masses depend strongly on the functional, and whose real carriers often hop as small polarons."}, "notes": ["A carrier's mass is the harmonic mean over directions.", "The distance to the next band is the least at one k-point, among the states within 0.1 eV of the edge.", "The masses are averaged over magnetic domains.", "A density-of-states mass is that of one band with both spins which would hold as many carriers.", "The moments are held in their order, which a real crystal may have lost at 300 K. Another order, even of nearly the same energy, can halve or double a heavy mass.", "Values are capped at 50 mₑ. A heavier mass is only rough, and the interpolation's noise can make it far too light.", "Coordinates of k are in the reciprocal axes of the conventional cell.", "The remaining notes are on the crystal's structure and ground state.", "r²SCAN leaves the 4f electron of trivalent Ce at the Fermi level, which can make an insulator a metal. A partly filled 4f shell has several states in r²SCAN, and a calculation can end in one that is up to 0.1 eV per atom above the lowest.", "Beside the open 4f shell of trivalent Ce, Eu or Yb, the gap in r²SCAN usually opens at the 4f levels, and was 4 to 8 times too narrow in our tests on five oxides.", "r²SCAN can choose the wrong magnetic order, or give one to a crystal that really has none."], "caution": "Some of these results are doubtful; see the notes after them.", "structure": {"cell": {"a": 3.951, "c": 19.407}, "sites": [["Ca", "2a", 0, 0, 0], ["Ce", "4e", 0, 0, 0.3478], ["S", "4e", 0, 0, 0.1961], ["F", "8g", 0, 0.5, 0.0681]], "relaxed_in": "r²SCAN", "starting_structure": "a calculated one, made by putting other elements into a structure from the Materials Project or the Crystallography Open Database and relaxing it with the learned potential PET-OMat"}, "values": {"electron_mass_mₑ": 0.57, "electron_masses_by_direction_mₑ": {"in the ab plane": 0.4, "along c": 3.7}, "electron_density_of_states_mass_mₑ": 0.46, "effective_density_of_conduction_states_at_300_K_per_cm3": 8e+18, "conduction_bottom_at": "zone-boundary point k = (0, 0, 1)", "distance_to_the_next_conduction_band_of_its_spin_eV": 0.4, "distance_to_the_conduction_bottom_of_the_other_spin_eV": 0.2, "hole_mass_mₑ": 3.1, "hole_masses_by_direction_mₑ": {"in the ab plane": 2.1, "along c": "over 50"}, "hole_density_of_states_mass_mₑ": 3.1, "effective_density_of_valence_states_at_300_K_per_cm3": 1.3e+20, "valence_top_at": "Γ", "distance_to_the_next_valence_band_of_its_spin_eV": 0.01, "distance_to_the_valence_top_of_the_other_spin_eV": 1.7}, "ground_state": {"method": "r²SCAN", "program": "dft", "energy_above_hull_meV_per_atom": 0, "magnetic_order": "ferromagnetic", "kind_of_order_is_decided_in_this_method": false}, "notes_on_the_results": {"notes": ["The valence band comes within 0.02 eV of its top at the zone-boundary point k = (0, 0, 1) too.", "Holes, whose edge lies at Γ: 2.06 mₑ in the ab plane and 1400 along c, with a harmonic mean of 3.09. Their band comes within 0.02 eV of that edge at the zone-boundary point k = (0, 0, 1), where the gap counts as direct. Their density-of-states mass, that of one band with both spins which would hold as many carriers as all their valleys do, is 3.05 mₑ. At the edge's own wavevector, the next band of its spin lies 0.06 eV lower. Among the states within 0.1 eV of the edge, that vertical distance falls to about 0.01 eV. The other spin's edge lies about 1.70 eV lower.", "The gap of these bands, 0.27 eV, is well under HSE06's, 2.19, so their edges may be other states than the real ones, or have other shapes.", "The conduction band may be cerium's 4f, which r²SCAN misplaces.", "The remaining notes are on the crystal's structure and ground state.", "The magnetic order is undecided, since the lowest states are too close to rank with confidence.", "The gap depends on the order: in r²SCAN and on the same k-points, another state, with opposed spins and no net moment, has a gap that is 0.12 eV wider.", "A distortion to a lower symmetry strains the crystal by up to 0.2%, which is averaged out in the structure that is given."]}, "run_times": {"this_property": ["r²SCAN single point with band energies, 6 runs (9 atoms, 256 k-points, spin-polarised): from 21 s (bands at 77 k-points) to 54 s (bands at 320 k-points) on 16 vCPUs, summing to 3.4 min.", "r²SCAN single point with band energies (9 atoms, 256 k-points, bands at 1 k-point, spin-polarised): 49 s on 4 vCPUs (AMD EPYC).", "BoltzTraP2, band interpolation and Boltzmann transport (9 atoms, 5 bands, 296 irreducible k-points): 21 s on 4 vCPUs (Intel Xeon).", "Together these used 59 vCPU-minutes."]}}